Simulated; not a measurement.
{"formula": "Na2LiUCl6", "space_group": "R3", "property": "magnetic ground state among collinear orders", "method": {"name": "r²SCAN+U (U = 1 eV on uranium)", "program": "dft", "known_error": "On oxides and halides of Ce and uranium we have tested it on only two measured magnets, which are too few to give its error."}, "notes": ["The moments are spins alone, and a site's is that within a sphere whose radius is about 0.4 of its atom's shortest bond.", "The values with spin–orbit coupling rest on a further run, with no atom moved and the spins started along c. All the others leave it out. A small change in an actinide's spin doesn't show that the coupling matters little.", "The moments on uranium are the spins alone, without the orbital moment, which opposes the spin and is usually as large or larger. The real moments on uranium, and their order, may be quite different, or they may vanish.", "In our tests on UO₂, CeO₂ and CeF₃, the gap in r²SCAN+U was about 1 to 3 eV too narrow (against the measured gaps in Chen and Kaltsoyannis, J. Phys. Chem. C 126, 11426, 2022; Lukens et al., Chemical Science, 2023; and Itoh et al., Journal of Luminescence, 2009).", "With spin–orbit coupling a gap in r²SCAN+U is usually too narrow, so it needn't be nearer the real one than the gap without."], "caution": "Some of these results are doubtful; see the notes after them.", "structure": {"cell": {"a": 6.923, "c": 18.598}, "sites": [["Na", "3a", 0, 0, 0], ["Na", "3a", 0, 0, 0.4981], ["Li", "3a", 0, 0, 0.2031], ["U", "3a", 0, 0, 0.6984], ["Cl", "9b", 0.0343, 0.691, 0.2695], ["Cl", "9b", 0.0425, 0.3625, 0.7732]], "relaxed_in": "r²SCAN+U (U = 1 eV on uranium)", "starting_structure": "a calculated one from the Alexandria database"}, "values": {"magnetic_order": "ferromagnetic", "kind_of_order_is_decided_in_this_method": false, "net_moment_μB_per_formula_unit": 3.0, "magnetisation_T": 0.14, "site_moments_μB": {"U": 2.71}, "with_spin_orbit": {"sizes_of_spin_moments_μB": {"U": 2.61}, "net_spin_moment_μB_per_formula_unit": 2.9}, "without_it_on_the_same_k_points": {"sizes_of_spin_moments_μB": {"U": 2.71}, "net_spin_moment_μB_per_formula_unit": 3.0}, "list_of_orders": [{"order": "parallel spins", "energy_meV_per_magnetic_atom": 0}, {"order": "spins opposed in 2/3 of the U–U pairs at 6.92 Å and 1/3 at 7.38 Å", "energy_meV_per_magnetic_atom": 0.1}, {"order": "spins opposed in none of the U–U pairs at 6.92 Å and all at 7.38 Å", "energy_meV_per_magnetic_atom": 0.1}, {"order": "spins opposed in 2/3 of the U–U pairs at 6.92 Å and 2/3 at 7.38 Å", "energy_meV_per_magnetic_atom": 0.1}]}, "ground_state": {"method": "r²SCAN+U", "program": "dft", "energy_above_hull_meV_per_atom": 49}, "notes_on_the_results": {"notes": ["By their coarse meshes of k-points, the list's energies can be several meV off.", "The lowest orders that were compared lie within 1 meV per magnetic atom of each other, so in this method the crystal would order only below about 10 K, if at all, unless other pairs of spins couple more strongly.", "The magnetic order is undecided, since the lowest states are too close to rank with confidence. One of them has opposed spins and no net moment, and the values are for another.", "This is the lowest state found from five collinear starts. The list's distances and energies, per U, are from rougher runs with fewer k-points, on the structure relaxed from parallel spins. With the full k-points, and relaxed only where that promised a gain, the best other state lies 0.1 meV per U higher. The list leaves out the state without moments, which lies at +2676.", "The electrons with a U may settle in several states, and this is the lowest that a search found in this cell. A run that starts from free atoms' orbitals, with high parallel spins, ends instead in a metal. That lies 74 meV per atom above the lowest state that a search of the orbitals finds, with both on a starting guess that a learned potential had relaxed and DFT hadn't."]}}